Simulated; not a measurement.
{"film": "amorphous Ga–Zn oxide (Ga:Zn = 2:1)", "defect": "two H in an oxygen vacancy", "method": "Plane-wave PAW DFT in VASP 6.6.1, with the potentials In_d, Ga_d_GW, Zn, O and H, at 450 eV, in a periodic amorphous cell of about 72 metal atoms, made self-consistent at the one k-point (¼, ¼, ¼). Each run begins with a rough one in PBEsol, which in a charged cell gives a BRMIX warning, as it starts from neutral atoms. Every run is a single point at a structure that r²SCAN relaxed in our DFT code, in a cell that a learned potential had quenched. A defect's structure is a minimum from a search about one site. It needn't be the lowest there, nor its charge the stable one. The cell has one defect for about 100 O, and a uniform background cancels any charge. Its O are matched to the perfect film's by the least movement, which also names any vacant site, and a distance from the defect is from the nearest of that site and its H. r²SCAN and LAK are meta-GGAs, and HSE06 is a screened hybrid. A quadrupole coupling, as NMR sees it, is C_Q = eQV_zz/h, where V_zz is the largest principal value in size of the electric field gradient at the nucleus, with the atoms at rest and no spin. η is that tensor's asymmetry, from 0 to 1, and near 1 the sign of C_Q means little. Q is 2.85783 for ²H, −25.58 for ¹⁷O, 772 for ¹¹⁵In, 107 for ⁷¹Ga and 122 for ⁶⁷Zn, in mb (Pyykkö, Mol. Phys. 116, 1328, 2018), the last good to 8%. The cores are frozen, so their polarisation is left out. The atoms described are any H, any hydroxyl's O, the nearest metal to any H on metal and, where electrons are trapped, the nearby metal or pair of metals whose spheres gain most s electrons in r²SCAN. Beside an H, those must also match the metals that hold the electrons in our DFT code. If that leaves no O or no metal, the most changed one is added, which is that within 4 Å whose 1s level the defect moves most, up or down. In, Ga and Zn count as bonded to O within 2.65, 2.35 and 2.5 Å, and to H within 2.45, 2.2 and 2.25, and H to O within 1.3.", "film's_making": "The film is modelled by 8 cubic, periodic and stoichiometric cells of 168 atoms, with no surface and no hydrogen of their own. A learned potential cooled each from a melt, at 10 K/ps from 1,900 to 700 K, at no pressure. r²SCAN relaxed the cells to zero pressure, though a cube keeps a shear stress of about 1 GPa, and aged them: it put a vacancy (neutral, and +2) or a proton at each O, or a hydride beside each metal atom, relaxed, undid that and relaxed again, and kept any form that was over 0.04 eV lower with no O–O or metal–metal bond. A wider search can still find lower ones. A sputtered or ALD film isn't made so, and its structure may differ.", "known_errors": "Against PySCF's r²SCAN with all electrons in 11 small molecules, the gradients at In, Ga and Zn were on average 10 to 12% too small with the usual potentials, and 2 to 4% with semicore ones, which free the next s and p shells. With either they were about 4% too small at O, and 3% too large at H. In four cells of amorphous InGaZnO₄, semicore potentials raised In's by 10%, Ga's by 9% and Zn's by 4%. No value here is corrected for that. In five defects' cells with the usual potentials, a cutoff of 600 eV or four k-points moved an element's in r²SCAN by under 1% on average. No larger cell was tried, and no second code has repeated a film.", "lab_check": "Against seven measured couplings of Zn, Ga and O in crystalline oxides and hydroxides, r²SCAN's median miss was 20%, which misses our bar of 15%, LAK's 20% and HSE06's 18%. r²SCAN's were 20 to 26% too small at three Ga, 43% at the one Zn, and up to 17% too large at three O. With semicore potentials, which we tried afterwards, its median miss was 18%. We found none at In or H, or in a film.", "series": "Quadrupole couplings: pairs of H in oxygen vacancies in amorphous Ga–Zn oxide (Ga:Zn = 2:1)", "cell": {"name": "cell 4, site 104", "atoms_with_no_defect": "Ga48 Zn24 O96", "side_Å": 12.8, "film's_density_g/cm³": 5.08}, "charge": "+2", "hydrogen_is": "one H on metal and a hydroxyl", "metals_about_the_vacant_site_in_the_perfect_film": "Ga2Zn", "atoms_within_4_Å_of_the_defect_or_described_below,_by_their_numbers_in_this_cell,_xyz_in_Å": "the vacant site: -0.13 -0.26 0.16; H 167: 0.00 0.00 0.00; H 168: 1.68 -0.45 -3.14; O 116: 0.96 -0.32 -2.52; Ga 47: 1.34 -0.79 -0.65; Ga 34: -1.32 1.08 -0.37; Ga 43: -0.58 0.45 -3.24; O 91: 2.07 0.84 -5.20; O 102: -1.81 0.21 -1.95; O 77: 1.76 -2.55 -4.87; O 87: 2.17 -0.81 1.60; O 117: -0.26 0.43 2.86; O 81: 2.81 0.29 -0.69; O 155: 3.67 -2.39 -2.46; O 99: -1.00 2.44 1.25; O 105: -0.88 -0.78 -4.52; O 106: 1.48 -2.60 -0.61; O 153: -2.90 0.71 0.57; Zn 68: 3.39 1.66 -1.92; Ga 4: -0.07 -2.49 -4.45; O 84: -0.80 2.67 -1.20; O 92: 4.65 0.45 -3.01; Zn 67: 4.02 0.58 -4.96; Ga 27: 1.44 2.41 -4.52; Zn 61: 0.94 -1.01 3.10; Ga 32: 2.98 0.77 1.07; O 140: 2.15 2.79 -2.87; Ga 24: 3.00 -3.43 -3.87; O 158: 1.97 2.12 1.77; Ga 13: 0.36 2.10 2.64; O 130: -0.40 2.15 -3.96; O 98: -0.57 -3.17 -2.88; Ga 40: 5.14 -1.34 -2.74; O 139: -2.64 -1.35 2.51; Ga 17: -3.63 -0.95 1.01; O 136: 0.04 -2.74 2.86; Ga 18: 0.63 -3.84 -1.70; O 163: -3.54 -1.94 -0.51; Ga 16: -2.74 2.03 1.86; Zn 70: -3.03 -1.26 -2.21; Zn 59: 1.17 0.54 5.85", "nuclei": [{"nucleus": "²H of atom 167", "is": "an H on metal", "neighbours_(and_how_many_O_each_metal_has)": "Ga at 1.68 Å (3 O), Ga at 1.75 Å (4 O); nearest O at 2.67 and 2.71 Å", "C_Q_MHz": {"r²SCAN": 0.085, "LAK": 0.088, "HSE06": 0.088}, "η": {"r²SCAN": 0.1, "LAK": 0.1, "HSE06": 0.1}}, {"nucleus": "²H of atom 168", "is": "a hydroxyl's H", "neighbours_(and_how_many_O_each_metal_has)": "nearest O at 0.969 and 2.46 Å; its O has Ga at 1.87 Å (4 O), Ga at 1.96 Å (3 O)", "C_Q_MHz": {"r²SCAN": 0.288, "LAK": 0.288, "HSE06": 0.289}, "η": {"r²SCAN": 0.07, "LAK": 0.07, "HSE06": 0.07}}, {"nucleus": "¹⁷O of atom 116", "is": "a hydroxyl's O", "neighbours_(and_how_many_O_each_metal_has)": "Ga at 1.87 Å (4 O), Ga at 1.96 Å (3 O); H at 0.969 Å", "from_the_defect_Å": 0.97, "in_the_perfect_film": "Ga at 1.80 Å (4 O), Ga at 1.85 Å (4 O), Zn at 2.07 Å (4 O)", "moved_from_there_Å": 0.3, "in_the_perfect_film_in_r²SCAN": {"C_Q_MHz": 4.24, "η": 0.53}, "C_Q_MHz": {"r²SCAN": 7.81, "LAK": 7.61, "HSE06": 7.94}, "η": {"r²SCAN": 0.81, "LAK": 0.9, "HSE06": 0.78}}, {"nucleus": "⁷¹Ga of atom 47", "is": "the nearest metal to an H on metal", "neighbours": "O at 1.81, 1.83 and 1.96 Å; H at 1.68 Å; nearest metal Ga at 2.85 Å", "from_the_defect_Å": 1.68, "in_the_perfect_film": "O at 1.83, 1.83, 1.85 and 1.87 Å; nearest metal Zn at 2.85 Å", "moved_from_there_Å": 0.26, "in_the_perfect_film_in_r²SCAN": {"C_Q_MHz": 14.6, "η": 0.38}, "C_Q_MHz": {"r²SCAN": -24.8, "LAK": -25.1, "HSE06": -26.0}, "η": {"r²SCAN": 0.77, "LAK": 0.79, "HSE06": 0.75}}], "other_atoms_within_4_Å": {"columns": "the atom (and its neighbours), its distance from the defect in Å, C_Q in MHz in the perfect film in r²SCAN, the same here in r²SCAN, LAK and HSE06, and η here in r²SCAN", "rows": ["Ga 34 (4 O and 1 H, was 5 O) 1.75 -9.5 16.8 16.8 18.0 0.41", "Ga 43 (4 O) 2.44 -10.6 13.9 14.1 14.4 0.38", "O 91 (GaZn2) 2.46 5.28 4.73 4.42 4.85 0.21", "O 102 (Ga2Zn) 2.67 4.45 5.07 4.62 5.28 0.01", "O 77 (Ga2Zn) 2.72 5.21 4.85 4.48 5.05 0.63", "O 87 (GaZn2) 2.76 4.63 -2.24 -2.10 -2.38 0.83", "O 117 (GaZn2) 2.78 5.26 4.83 4.53 4.97 0.75", "O 81 (Ga2Zn) 2.80 3.07 4.02 3.69 4.25 0.68", "O 155 (Ga2Zn) 2.86 5.56 5.18 4.80 5.35 0.33", "O 99 (Ga4) 2.92 -2.39 -1.59 -1.54 -1.64 0.42", "O 105 (Ga3) 2.93 5.05 5.03 4.68 5.27 0.09", "O 106 (Ga2Zn) 2.94 4.91 5.47 5.14 5.62 0.72", "O 153 (Ga3) 2.96 3.95 4.57 4.26 4.78 0.53", "Zn 68 (4 O) 2.98 23.4 21.6 22.2 22.0 0.83", "Ga 4 (4 O) 2.99 29.0 -28.9 -28.8 -30.3 0.68", "O 84 (Ga3) 3.03 -4.30 -4.37 -4.09 -4.59 0.80", "O 92 (GaZn3) 3.10 3.35 3.48 3.31 3.57 0.70", "Zn 67 (4 O) 3.13 13.2 -13.5 -13.7 -13.9 0.77", "Ga 27 (4 O) 3.18 23.1 22.9 23.1 24.1 0.26", "Zn 61 (4 O) 3.21 11.9 11.6 11.7 12.0 0.91", "Ga 32 (4 O) 3.26 13.3 -12.9 -12.9 -13.3 0.89", "O 140 (Ga2Zn) 3.28 5.86 5.46 5.04 5.66 0.59", "Ga 24 (4 O) 3.33 -15.3 11.9 11.9 12.3 0.96", "O 158 (Ga2Zn) 3.39 5.78 5.55 5.16 5.75 0.83", "Ga 13 (4 O) 3.39 27.5 28.8 29.3 30.1 0.72", "O 130 (Ga3Zn) 3.43 2.56 2.88 2.75 2.98 0.84", "O 98 (Ga2) 3.54 -4.66 -4.84 -4.49 -5.07 0.88", "Ga 40 (4 O) 3.59 6.2 5.8 5.7 5.9 0.59", "O 139 (Ga2Zn, was Ga2) 3.61 5.35 6.31 5.88 6.49 0.35", "Ga 17 (4 O) 3.67 -15.9 -16.0 -15.9 -16.8 0.36", "O 136 (Ga2Zn) 3.67 5.19 5.33 4.85 5.53 0.44", "Ga 18 (4 O) 3.83 19.8 19.7 19.6 20.5 0.14", "O 163 (GaZn2) 3.86 4.06 -4.23 -3.94 -4.40 0.85", "Ga 16 (4 O) 3.87 -18.0 -21.6 -21.6 -22.7 0.60", "Zn 70 (3 O) 3.89 43.5 43.9 44.9 44.4 0.32", "Zn 59 (4 O) 3.96 -15.7 -15.6 -15.8 -16.3 0.19"]}, "run_times": ["r²SCAN ground state, with core levels and field gradients, in VASP, 2 runs (168 to 169 atoms): 691 to 762 s each on 16 vCPUs (AMD EPYC).", "LAK ground state, with core levels and field gradients, in VASP (169 atoms): 526 s on 16 vCPUs (Intel Xeon).", "HSE06 ground state, with core levels and field gradients, in VASP (169 atoms): 2,636 s on 16 vCPUs (Intel Xeon)."]}